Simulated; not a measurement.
{"material": "BaSnO₃/SrZr₀.₇₅Ti₀.₂₅O₃ on SrZr₀.₇₅Ti₀.₂₅O₃(001)", "family": "junctions of perovskite oxides", "design": {"substrate": "SrZr0.75Ti0.25O3", "face": "001", "first": "BaSnO3", "second": "SrZr0.75Ti0.25O3"}, "junction": "BaSnO₃/SrZr₀.₇₅Ti₀.₂₅O₃ on SrZr₀.₇₅Ti₀.₂₅O₃(001)", "structure": "perovskite", "substrate": "SrZr₀.₇₅Ti₀.₂₅O₃", "face": "(001)", "method": {"program": "dft", "version": "0.2.0 for most permittivities and relaxations of superlattices", "settings": "PAW at 520 eV. Each layer is relaxed in r²SCAN as a strained bulk crystal. Its band edges are those of a dielectric-dependent hybrid, which is PBE0 with its share of exact exchange set once to the inverse of the layer's electronic permittivity in r²SCAN. r²SCAN adds the shifts from a finer k-mesh and from spin–orbit coupling. The potentials at the atoms of an r²SCAN superlattice line up the two layers, whose middles are held while the interfaces relax, and the barriers are the mean of its two interfaces'."}, "check_against_measurements": {"summary": "The barrier for holes was compared with five measured junctions (Schafranek et al., 2011; Treske et al., 2015; Baniecki et al., 2017; Kim et al., 2019; Hoffmann et al., 2026), which are too few for a verdict. Two of the five are photoemission values that their authors think 0.3 and 0.4 eV too small, and two more junctions were left out since laboratories disagree. Its mean error was 0.58 eV in a value, more than the measured values' mean size of 0.34 eV, and 0.43 eV in a change between two junctions, which beats predicting no change (0.73 eV) only through one of the five. Two barriers calculated as 1.1 eV were measured as 0.16 and 0.30 eV, and one calculated as −0.54 eV as 0.15 eV. HSE06, which hadn't been chosen beforehand, did better on the same five, with 0.37 eV in a value and 0.16 eV in a change. The barrier for electrons did worse than predicting no change, with a mean error of 1.2 eV on six junctions, whose values were derived from valence offsets and gaps, or from tunnelling fits that their authors call underestimates (Kim et al., 2017 and 2019; Cho et al., 2021). Alloys and the gaps are unchecked.", "properties": {"barrier for holes": {"bar": "missed, with too few cases, an error in a change of 0.43 eV, against a bar of 0.35 and 0.73 for predicting no change, and an error in a value of 0.58 eV, against a bar of 0.17", "least_change_taken_as_resolved": "0.75 eV"}}, "failed": {"barrier for electrons": "an error in a change of 0.83 eV, against a bar of 0.13 and 0.27 for predicting no change"}}, "warnings": "An alloy is one small ordered cell, the interfaces are undoped, and the atoms don't vibrate. Whether a layer could be grown, or would relax its strain, separate or take another structure, is untested. Each bulk layer keeps a centre of inversion, so a ferroelectric is calculated unpolarised. The superlattice's free planes can polarise. In five junctions with a titanate, barring their moves in the plane changed the r²SCAN line-up by up to 0.05 eV. Relaxed in the DFT code's r²SCAN, eleven alloys' lattice constants lay from 0.1% below to 0.8% above the interpolated ones, so an alloy's strains can be out by that much. Two B cations in equal amounts are in rock-salt order, whose gap may be far from a random alloy's. The layers share an AO plane at one interface and a BO₂ plane at the other, and the barriers are the mean of the two. Those planes leave no charge even where the cations' valences differ, so any electron gas is left out.", "definitions": "The barrier for electrons is the second layer's conduction edge less the first's, and that for holes is the first's valence edge less the second's. Of the four methods, the last is the result, and the only one that the check against measurements speaks of. The substrate only sets the lattice in the plane. Strain is positive under tension, against a lattice that in an alloy is interpolated linearly between calculated ones.", "barriers_from_the_first_layer_into_the_second_eV": {"r²SCAN": {"electrons": 1.357, "holes": -0.101}, "HSE06": {"electrons": 1.626, "holes": -0.219}, "dielectric-dependent hybrid": {"electrons": 1.606, "holes": -0.289}, "that hybrid with spin–orbit coupling": {"electrons": 1.599, "holes": -0.288}}, "calculated_alignment": "staggered (type II)", "layers": [{"material": "BaSnO₃", "is_an_ordered_model_of_an_alloy": false, "strains_along_the_cell_vectors_in_the_plane_percent": [-1.75, -1.75], "principal_strains_in_the_plane_percent": [-1.75, -1.75], "strain_along_the_growth_percent": 1.17, "mean_bonds_A": {"Sn–O": 2.049}, "mean_B_O_B_angles_degrees": {"in the plane": 179.6, "across the plane": 179.8}, "electronic_permittivity_r2scan": 4.26, "share_of_exact_exchange": 0.234, "orbitals_of_the_edges_r2scan": {"valence": {"O 2p": 1.0}, "conduction": {"O 2s": 0.27, "Sn 5s": 0.68, "Ba 5s": 0.007, "Ba 6s": 0.043}}, "gap_eV": {"r²SCAN": 1.864, "HSE06": 2.832, "dielectric-dependent hybrid": 3.392, "that hybrid with spin–orbit coupling": 3.398}, "structure_before_relaxing_A": {"symbols": ["O", "O", "O", "O", "O", "O", "O", "O", "O", "O", "O", "O", "Sn", "Sn", "Sn", "Sn", "Ba", "Ba", "Ba", "Ba"], "cell": [[5.74, 0.0, 0.0], [0.0, 5.74, 0.0], [0.0, 0.0, 8.349779]], "positions": [[1.2915, 1.5785, -0.20874], [4.1615, 1.2915, 0.20874], [1.5785, 4.4485, -0.20874], [4.4485, 4.1615, 0.20874], [0.287006, 0.0, 2.087445], [2.582994, 2.87, 2.087445], [1.2915, 1.5785, 4.38363], [4.1615, 1.2915, 3.966149], [1.5785, 4.4485, 4.38363], [4.4485, 4.1615, 3.966149], [-0.287006, 0.0, 6.262334], [3.157006, 2.87, 6.262334], [0.0, 0.0, 0.0], [2.87, 2.87, 0.0], [0.0, 0.0, 4.17489], [2.87, 2.87, 4.17489], [2.87, 0.0, 2.087445], [0.0, 2.87, 2.087445], [2.87, 0.0, 6.262334], [0.0, 2.87, 6.262334]]}, "structure_after_relaxing_A": {"symbols": ["O", "O", "O", "O", "O", "O", "O", "O", "O", "O", "O", "O", "Sn", "Sn", "Sn", "Sn", "Ba", "Ba", "Ba", "Ba"], "cell": [[5.74, 0.0, 0.0], [0.0, 5.74, 0.0], [0.0, 0.0, 8.358307]], "positions": [[1.430694, 1.439315, 8.355653], [4.300694, 1.430685, 0.002654], [1.439306, 4.309315, 8.355653], [4.309306, 4.300685, 0.002654], [0.003234, 1.9e-05, 2.089577], [2.866766, 2.870019, 2.089577], [1.430694, 1.439315, 4.181807], [4.300694, 1.430685, 4.1765], [1.439306, 4.309315, 4.181807], [4.309306, 4.300685, 4.1765], [5.736766, -1.9e-05, 6.26873], [2.873234, 2.869981, 6.26873], [0.0, -0.0, 0.0], [2.87, 2.87, 0.0], [-0.0, -0.0, 4.179154], [2.87, 2.87, 4.179154], [2.870241, 9.8e-05, 2.089577], [-0.000241, 2.870098, 2.089577], [2.869759, -9.8e-05, 6.26873], [0.000241, 2.869902, 6.26873]]}}, {"material": "SrZr₀.₇₅Ti₀.₂₅O₃", "is_an_ordered_model_of_an_alloy": true, "strains_along_the_cell_vectors_in_the_plane_percent": [0.0, 0.0], "principal_strains_in_the_plane_percent": [0.0, 0.0], "strain_along_the_growth_percent": 0.22, "mean_bonds_A": {"Zr–O": 2.091, "Ti–O": 1.988}, "mean_B_O_B_angles_degrees": {"in the plane": 159.2, "across the plane": 160.1}, "electronic_permittivity_r2scan": 4.54, "share_of_exact_exchange": 0.22, "orbitals_of_the_edges_r2scan": {"valence": {"O 2p": 0.988}, "conduction": {"O 2p": 0.02, "Zr 4d": 0.267, "Ti 3d": 0.71}}, "gap_eV": {"r²SCAN": 3.121, "HSE06": 4.24, "dielectric-dependent hybrid": 4.709, "that hybrid with spin–orbit coupling": 4.709}, "structure_before_relaxing_A": {"symbols": ["O", "O", "O", "O", "O", "O", "O", "O", "O", "O", "O", "O", "Zr", "Zr", "Zr", "Ti", "Sr", "Sr", "Sr", "Sr"], "cell": [[5.74, 0.0, 0.0], [0.0, 5.74, 0.0], [0.0, 0.0, 8.118]], "positions": [[1.2915, 1.5785, -0.20294], [4.1615, 1.2915, 0.20294], [1.5785, 4.4485, -0.20294], [4.4485, 4.1615, 0.20294], [0.287015, 0.0, 2.0295], [2.582985, 2.87, 2.0295], [1.2915, 1.5785, 4.26194], [4.1615, 1.2915, 3.85606], [1.5785, 4.4485, 4.26194], [4.4485, 4.1615, 3.85606], [-0.287015, 0.0, 6.0885], [3.157015, 2.87, 6.0885], [0.0, 0.0, 0.0], [2.87, 2.87, 0.0], [0.0, 0.0, 4.059], [2.87, 2.87, 4.059], [2.87, 0.0, 2.0295], [0.0, 2.87, 2.0295], [2.87, 0.0, 6.0885], [0.0, 2.87, 6.0885]]}, "structure_after_relaxing_A": {"symbols": ["O", "O", "O", "O", "O", "O", "O", "O", "O", "O", "O", "O", "Zr", "Zr", "Zr", "Ti", "Sr", "Sr", "Sr", "Sr"], "cell": [[5.74, 0.0, 0.0], [0.0, 5.74, 0.0], [0.004928, -0.007831, 8.13582]], "positions": [[1.168527, 1.702457, 7.86265], [4.029451, 1.162647, 0.252846], [1.715476, 4.569523, 7.882974], [4.576401, 4.029713, 0.273171], [0.368692, 0.081164, 2.043304], [2.538796, 2.919662, 2.109169], [1.389198, 1.566877, 4.318654], [4.17148, 1.378962, 3.830915], [1.573448, 4.353207, 4.304905], [4.35573, 4.165292, 3.817166], [5.376236, -0.088995, 6.092516], [3.206132, 2.812507, 6.026651], [-0.0, 0.0, 0.0], [2.87, 2.87, 0.0], [0.002464, -0.003915, 4.06791], [2.872464, 2.866085, 4.06791], [2.885727, -0.129159, 2.097821], [-0.011558, 2.75619, 2.10105], [2.8592, 0.121328, 6.038], [0.016486, 2.975979, 6.034771]]}}], "superlattice": {"thicknesses_A": {"BaSnO₃": 23.0, "SrZr₀.₇₅Ti₀.₂₅O₃": 26.4}, "atoms_held": [1, 3, 6, 8, 11, 14, 17, 20, 23, 26, 29, 31, 34, 36, 39, 42, 45, 48, 51, 53, 56, 59, 63, 66, 70, 73, 76, 79, 82, 85, 89, 92, 95, 98, 102, 105, 108, 111, 115, 118], "structure_before_relaxing_A": {"symbols": ["O", "O", "O", "O", "O", "O", "O", "O", "O", "O", "O", "O", "O", "O", "O", "O", "O", "O", "O", "O", "O", "O", "O", "O", "O", "O", "O", "O", "O", "O", "O", "O", "O", "Sn", "Sn", "Sn", "Sn", "Sn", "Sn", "Sn", "Sn", "Sn", "Sn", "Sn", "Ba", "Ba", "Ba", "Ba", "Ba", "Ba", "Ba", "Ba", "Ba", "Ba", "Ba", "O", "O", "O", "O", "O", "O", "O", "O", "O", "O", "O", "O", "O", "O", "O", "O", "O", "O", "O", "O", "O", "O", "O", "O", "O", "O", "O", "O", "O", "O", "O", "O", "O", "O", "O", "O", "O", "O", "O", "Zr", "Zr", "Zr", "Zr", "Zr", "Zr", "Zr", "Zr", "Zr", "Zr", "Ti", "Ti", "Ti", "Sr", "Sr", "Sr", "Sr", "Sr", "Sr", "Sr", "Sr", "Sr", "Sr", "Sr", "Sr", "Sr"], "cell": [[5.74, 0.0, 0.0], [0.0, 5.74, 0.0], [0.016016, -0.025451, 49.426759]], "positions": [[1.44671, 1.413864, 49.424105], [1.430694, 1.439315, 8.355653], [1.430694, 1.439315, 16.71396], [4.300694, 1.430685, 8.360961], [4.300694, 1.430685, 16.719268], [1.455322, 4.283864, 49.424105], [1.439306, 4.309315, 8.355653], [1.439306, 4.309315, 16.71396], [4.309306, 4.300685, 8.360961], [4.309306, 4.300685, 16.719268], [0.003234, 1.9e-05, 2.089577], [5.743234, 1.9e-05, 10.447884], [5.743234, 1.9e-05, 18.806191], [2.866766, 2.870019, 2.089577], [2.866766, 2.870019, 10.447884], [2.866766, 2.870019, 18.806191], [1.430694, 1.439315, 4.181807], [1.430694, 1.439315, 12.540114], [1.430694, 1.439315, 20.898421], [4.300694, 1.430685, 4.1765], [4.300694, 1.430685, 12.534807], [4.300694, 1.430685, 20.893114], [1.439306, 4.309315, 4.181807], [1.439306, 4.309315, 12.540114], [1.439306, 4.309315, 20.898421], [4.309306, 4.300685, 4.1765], [4.309306, 4.300685, 12.534807], [4.309306, 4.300685, 20.893114], [5.736766, -1.9e-05, 6.26873], [5.736766, -1.9e-05, 14.627037], [2.873234, 2.869981, 6.26873], [2.873234, 2.869981, 14.627037], [2.873234, 2.869981, 22.985344], [0.0, 0.0, -0.0], [5.74, 0.0, 8.358307], [5.74, 0.0, 16.716614], [2.87, 2.87, 8.358307], [2.87, 2.87, 16.716614], [5.74, 0.0, 4.179154], [5.74, 0.0, 12.537461], [5.74, 0.0, 20.895768], [2.87, 2.87, 4.179154], [2.87, 2.87, 12.537461], [2.87, 2.87, 20.895768], [2.870241, 9.8e-05, 2.089577], [2.870241, 9.8e-05, 10.447884], [2.870241, 9.8e-05, 18.806191], [5.739759, 2.870098, 2.089577], [5.739759, 2.870098, 10.447884], [5.739759, 2.870098, 18.806191], [2.869759, -9.8e-05, 6.26873], [2.869759, -9.8e-05, 14.627037], [5.740241, 2.869902, 6.26873], [5.740241, 2.869902, 14.627037], [5.740241, 2.869902, 22.985344], [1.164831, 1.70833, 24.746129], [1.169759, 1.700499, 32.881949], [1.174687, 1.692668, 41.017769], [4.030683, 1.160689, 25.272145], [4.035611, 1.152858, 33.407965], [4.040539, 1.145027, 41.543785], [4.029451, 1.162647, 0.252846], [1.71178, 4.575396, 24.766453], [1.716708, 4.567565, 32.902273], [1.721636, 4.559734, 41.038093], [4.577633, 4.027755, 25.29247], [4.582561, 4.019924, 33.42829], [4.587489, 4.012093, 41.56411], [4.576401, 4.029713, 0.273171], [0.369924, 0.079206, 27.062603], [0.374852, 0.071375, 35.198423], [0.37978, 0.063544, 43.334243], [2.540028, 2.917704, 27.128468], [2.544956, 2.909873, 35.264288], [2.549884, 2.902042, 43.400108], [1.39043, 1.564919, 29.337953], [1.395358, 1.557088, 37.473773], [1.400286, 1.549257, 45.609593], [4.172712, 1.377004, 28.850214], [4.17764, 1.369173, 36.986034], [4.182568, 1.361342, 45.121854], [1.57468, 4.351249, 29.324204], [1.579608, 4.343418, 37.460024], [1.584536, 4.335587, 45.595844], [4.356962, 4.163334, 28.836465], [4.36189, 4.155503, 36.972285], [4.366818, 4.147672, 45.108105], [5.37254, 5.656878, 22.975995], [5.377468, 5.649047, 31.111815], [5.382396, 5.641216, 39.247635], [5.387324, 5.633385, 47.383455], [3.207364, 2.810549, 31.04595], [3.212292, 2.802718, 39.18177], [3.21722, 2.794887, 47.31759], [5.741232, -0.001958, 25.019299], [5.74616, -0.009789, 33.155119], [5.751088, -0.01762, 41.290939], [2.871232, 2.868042, 25.019299], [2.87616, 2.860211, 33.155119], [2.881088, 2.85238, 41.290939], [2.87, 2.87, -0.0], [5.743696, -0.005873, 29.087209], [5.748624, -0.013704, 37.223029], [5.753552, -0.021535, 45.358849], [2.873696, 2.864127, 29.087209], [2.878624, 2.856296, 37.223029], [2.883552, 2.848465, 45.358849], [2.886959, 5.608883, 27.11712], [2.891887, 5.601052, 35.25294], [2.896815, 5.593221, 43.38876], [5.729674, 2.754232, 27.120349], [5.734602, 2.746401, 35.256169], [5.73953, 2.73857, 43.391989], [2.855504, 0.127201, 22.921479], [2.860432, 0.11937, 31.057299], [2.86536, 0.111539, 39.193119], [2.870288, 0.103708, 47.328939], [0.017718, 2.974021, 31.05407], [0.022646, 2.96619, 39.18989], [0.027574, 2.958359, 47.32571]]}, "structure_after_relaxing_A": {"symbols": ["O", "O", "O", "O", "O", "O", "O", "O", "O", "O", "O", "O", "O", "O", "O", "O", "O", "O", "O", "O", "O", "O", "O", "O", "O", "O", "O", "O", "O", "O", "O", "O", "O", "Sn", "Sn", "Sn", "Sn", "Sn", "Sn", "Sn", "Sn", "Sn", "Sn", "Sn", "Ba", "Ba", "Ba", "Ba", "Ba", "Ba", "Ba", "Ba", "Ba", "Ba", "Ba", "O", "O", "O", "O", "O", "O", "O", "O", "O", "O", "O", "O", "O", "O", "O", "O", "O", "O", "O", "O", "O", "O", "O", "O", "O", "O", "O", "O", "O", "O", "O", "O", "O", "O", "O", "O", "O", "O", "O", "Zr", "Zr", "Zr", "Zr", "Zr", "Zr", "Zr", "Zr", "Zr", "Zr", "Ti", "Ti", "Ti", "Sr", "Sr", "Sr", "Sr", "Sr", "Sr", "Sr", "Sr", "Sr", "Sr", "Sr", "Sr", "Sr"], "cell": [[5.74, 0.0, 0.0], [0.0, 5.74, 0.0], [0.016016, -0.025451, 49.426759]], "positions": [[1.260037, 1.583306, 49.235188], [1.430694, 1.439315, 8.355653], [1.395989, 1.475131, 16.700354], [4.300694, 1.430685, 8.360961], [4.270475, 1.401888, 16.728321], [1.609112, 4.477131, 49.235781], [1.439306, 4.309315, 8.355653], [1.472559, 4.3441, 16.687128], [4.309306, 4.300685, 8.360961], [4.34215, 4.26922, 16.722688], [0.090856, 0.008781, 2.089872], [5.743234, 1.9e-05, 10.447884], [5.7787, -0.014668, 18.791921], [2.785614, 2.877454, 2.094858], [2.866766, 2.870019, 10.447884], [2.827111, 2.881452, 18.795522], [1.483405, 1.382038, 4.222365], [1.430694, 1.439315, 12.540114], [1.565642, 1.302492, 20.954654], [4.350049, 1.475647, 4.142919], [4.300694, 1.430685, 12.534807], [4.417073, 1.547363, 20.795541], [1.383493, 4.254593, 4.222469], [1.439306, 4.309315, 12.540114], [1.343206, 4.213802, 20.943376], [4.262319, 4.348311, 4.142846], [4.309306, 4.300685, 12.534807], [4.169818, 4.438245, 20.879546], [5.715769, -0.000229, 6.272445], [5.736766, -1.9e-05, 14.627037], [2.893715, 2.869962, 6.268703], [2.873234, 2.869981, 14.627037], [2.962865, 2.793104, 22.945908], [-0.012527, 0.012129, -0.009678], [5.74, 0.0, 8.358307], [5.742755, 0.00069, 16.707819], [2.87, 2.87, 8.358307], [2.86703, 2.872386, 16.71038], [5.746199, -0.002313, 4.18354], [5.74, 0.0, 12.537461], [5.735111, 0.003479, 20.872431], [2.863209, 2.867774, 4.177176], [2.87, 2.87, 12.537461], [2.875494, 2.868638, 20.884094], [2.876575, -0.009162, 2.110563], [2.870241, 9.8e-05, 10.447884], [2.872264, 0.00514, 18.794061], [5.734729, 2.85857, 2.109684], [5.739759, 2.870098, 10.447884], [5.739635, 2.876482, 18.779044], [2.870043, -0.002848, 6.272893], [2.869759, -9.8e-05, 14.627037], [5.739551, 2.867198, 6.272827], [5.740241, 2.869902, 14.627037], [5.742873, 2.881828, 22.922139], [1.129927, 1.737674, 25.021127], [1.169759, 1.700499, 32.881949], [1.174139, 1.692976, 41.014469], [4.021712, 1.144184, 25.179218], [4.035611, 1.152858, 33.407965], [4.037115, 1.142852, 41.541571], [4.124017, 1.252393, 0.07453], [1.765163, 4.622043, 24.828065], [1.716708, 4.567565, 32.902273], [1.722203, 4.560828, 41.0402], [4.582164, 4.025774, 25.238348], [4.582561, 4.019924, 33.42829], [4.589524, 4.009829, 41.562661], [4.497549, 4.136863, 0.074218], [0.307795, -0.038708, 27.074621], [0.374852, 0.071375, 35.198423], [0.373282, 0.076893, 43.333734], [2.596783, 2.948552, 27.154068], [2.544956, 2.909873, 35.264288], [2.557714, 2.903904, 43.391201], [1.398711, 1.548902, 29.312286], [1.395358, 1.557088, 37.473773], [1.401112, 1.558316, 45.577925], [4.190347, 1.397244, 28.856454], [4.17764, 1.369173, 36.986034], [4.176677, 1.36219, 45.139796], [1.556075, 4.332349, 29.344206], [1.579608, 4.343418, 37.460024], [1.586425, 4.339439, 45.562688], [4.331181, 4.182617, 28.895637], [4.36189, 4.155503, 36.972285], [4.372943, 4.151742, 45.130563], [5.592881, 5.760818, 22.927696], [5.375533, 5.653253, 31.120469], [5.382396, 5.641216, 39.247635], [5.479302, 5.693616, 47.384844], [3.204882, 2.795846, 31.057124], [3.212292, 2.802718, 39.18177], [3.145099, 2.825694, 47.297602], [5.762494, -0.014178, 25.022025], [5.74616, -0.009789, 33.155119], [5.749607, -0.016407, 41.291594], [2.85606, 2.860289, 25.068824], [2.87616, 2.860211, 33.155119], [2.881783, 2.852624, 41.282389], [2.884556, 2.884005, -0.056334], [5.745422, 0.016804, 29.100028], [5.748624, -0.013704, 37.223029], [5.748851, -0.039853, 45.359581], [2.89712, 2.896713, 29.110167], [2.878624, 2.856296, 37.223029], [2.853594, 2.826454, 45.335923], [2.875528, 5.64832, 27.107286], [2.891887, 5.601052, 35.25294], [2.892137, 5.588084, 43.390937], [5.755887, 2.810344, 27.150979], [5.734602, 2.746401, 35.256169], [5.732371, 2.733107, 43.39541], [2.902564, 0.028289, 22.880736], [2.863006, 0.123339, 31.057016], [2.86536, 0.111539, 39.193119], [2.87851, 0.053123, 47.338164], [0.023015, 2.978751, 31.059843], [0.022646, 2.96619, 39.18989], [0.003256, 2.913104, 47.341415]]}}, "run_times": ["r²SCAN relaxation of a strained layer in the DFT code, 4 runs (20 atoms): 28 to 100 s each on 16 vCPUs (Intel Xeon).", "r²SCAN bands and permittivity of a strained layer in the DFT code, 2 runs (20 atoms): 95 to 99 s each on 16 vCPUs (AMD EPYC, Intel Xeon).", "r²SCAN, HSE06, dielectric-dependent hybrid and spin–orbit levels of a strained layer in the DFT code, 2 runs (20 atoms): 199 to 272 s each on 16 vCPUs (AMD EPYC, Intel Xeon).", "r²SCAN relaxation of the superlattice (120 atoms): 228 s on 16 vCPUs (Intel Xeon)."]}